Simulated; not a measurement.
{"formula": "La2ZrS5", "space_group": "Pnma", "property": "surface energy and band edges", "of": {"face": "(1 0 0)", "termination": "S, with S at 0.20 Å and 2 La at 0.40 Å beneath it as cut"}, "method": {"name": "r²SCAN on a slab, with HSE06 for the band edges that are marked so", "program": "dft", "known_error": "In our tests on ten faces, ionisation energies were on average 0.4 eV off in HSE06 and 0.8 in r²SCAN, and up to 1.1 and 1.7 too low (MgO), and seven faces' affinities 0.3 and 0.4 eV off on average, and up to 0.9 and 1.2; the surface energy is untested."}, "notes": ["The cut breaks 19.6 La–S (2.96 to 3.06 Å) bonds per nm², for the two new faces together.", "The slab is bare and stoichiometric. A learned potential (PET-OMat) chose its cut and starting positions, from which r²SCAN relaxed it, with its middle held. A reconstruction may have been missed.", "The remaining notes are on the crystal's structure and ground state.", "The gap in r²SCAN is typically 20 to 30% too narrow, by our tests."], "caution": "Some of these results are doubtful; see the notes after them.", "structure": {"cell": {"a": 11.599, "b": 8.224, "c": 7.445}, "sites": [["La", "8d", 0.1724, 0.0013, 0.0529], ["Zr", "4c", 0.0093, 0.25, 0.5729], ["S", "4c", 0.0046, 0.25, 0.9417], ["S", "4c", 0.19, 0.25, 0.3576], ["S", "4c", 0.2932, 0.25, 0.8368], ["S", "8d", 0.0762, 0.5339, 0.6739]], "relaxed_in": "r²SCAN", "starting_structure": "a measured one from the Crystallography Open Database", "slab": {"atoms": 64, "thickness_A": 23.2, "surface_cell": {"a": 7.45, "b": 8.22, "gamma": 90.0}}}, "values": {"surface_energy_J_per_m2": 0.91, "ionisation_energy_eV": 4.68, "electron_affinity_eV": 3.26, "ionisation_energy_hse06_eV": 5.01, "electron_affinity_hse06_eV": 3.14, "gap_at_face_eV": 1.42, "tensile_surface_stress_averaged_over_directions_N_per_m": 0.0, "outer_atoms_move_out_from_slab_middle_A": {"S": 0.06}}, "ground_state": {"method": "r²SCAN", "program": "dft", "energy_above_hull_meV_per_atom": 0, "magnetic_order": "none"}, "notes_on_the_results": {"notes": ["The surface stress isn't converged with thickness: a thinner slab gives -0.3 N/m.", "Another cut of this face gives 0.94 J/m²."]}, "run_times": {"this_property": ["The learned potential PET-OMat, first guess at the structure, which DFT may not use (32 atoms): 12 s on 4 vCPUs (AMD EPYC).", "The learned potential PET-OMat, screening and relaxations of candidate slabs, 3 runs (at most 128 atoms): from 58 s (1 face) to 6.9 min (13 faces) on 16 vCPUs (AMD EPYC), summing to 9.5 min.", "r²SCAN relaxation in a fixed cell, 8 runs (cell with vacuum): from 10 s (32 atoms, 6 k-points, 5 steps) to 1.7 min (64 atoms, 4 k-points, 5 steps) on 16 vCPUs, summing to 5.3 min.", "r²SCAN single point, 9 runs (cell with vacuum): from 13 s (32 atoms, 9 k-points) to 86 s (96 atoms, 6 k-points) on 16 vCPUs, summing to 5.1 min.", "r²SCAN single point, 6 runs (32 atoms): from 22 s to 44 s (both of those: 4 k-points, cell with vacuum) on 4 vCPUs (Intel Xeon), summing to 3.7 min.", "r²SCAN single point with band energies, 4 runs (cell with vacuum): from 77 s to 2.4 min (both of those: 64 atoms, 9 k-points, bands at 16 k-points) on 16 vCPUs, summing to 6.7 min.", "r²SCAN single point with band energies, 2 runs (32 atoms, bands at 1 k-point): 28 s (12 k-points) and 36 s (24 k-points) on 4 vCPUs (Intel Xeon).", "HSE06 single point (32 atoms, 18 k-points): 22 s on 32 vCPUs (AMD EPYC).", "HSE06 single point, 4 runs (4 k-points, cell with vacuum): from 48 s (32 atoms) to 5.0 min (64 atoms) on 16 vCPUs (Intel Xeon), summing to 9.9 min.", "Together these used 10 vCPU-hours.", "These runs were for 4 cuts of its faces together."]}}